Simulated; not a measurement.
{"formula": "Zr2C", "space_group": "R-3m", "property": "plasma frequency and Fermi velocity", "method": {"name": "r²SCAN", "program": "The DFT code and BoltzTraP2 26.3.1", "known_error": "In our tests on 28 metals, its plasma frequencies missed the measured ones by 13% in the median and were mostly too high, most of all in the magnets Fe and FeSn, at 1.7 and 2.6 times the measured."}, "notes": ["BoltzTraP2 interpolated the bands from 396 irreducible k-points. The sums over the Fermi surface are at 300 K, without spin–orbit coupling. The plasma frequency is Drude's, unscreened. All electrons are taken to have one mean free path λ, which isn't calculated. Correlations that make electrons heavier are left out."], "structure": {"cell": {"a": 3.339, "c": 16.161}, "sites": [["Zr", "6c", 0, 0, 0.2559], ["C", "3a", 0, 0, 0]], "relaxed_in": "r²SCAN", "starting_structure": "a calculated one from the Alexandria database"}, "values": {"plasma_frequency_eV": 3.95, "rms_fermi_velocity_1e5_m_per_s": 4.48, "resistivity_times_mean_free_path_1e-16_ohm_m2": 14.7, "lowest_plasma_frequency_eV": 3.01, "highest_plasma_frequency_eV": 4.35, "resistivity_times_mean_free_path_along_best_axis_1e-16_ohm_m2": 12.2, "resistivity_times_mean_free_path_along_worst_axis_1e-16_ohm_m2": 25.6}, "ground_state": {"method": "r²SCAN", "program": "dft", "energy_above_hull_meV_per_atom": 25, "magnetic_order": "none"}, "notes_on_the_results": {"notes": ["The plasma frequency is 4.35 eV in the ab plane and 3.01 along c, with a root mean square of 3.95. On their own k-mesh, these sums have 0.52 states per eV and atom at the Fermi level.", "The resistivity times λ is 12.2 × 10⁻¹⁶ Ω m² in the ab plane and 25.6 along c, with a harmonic mean of 14.7.", "The remaining notes are on the crystal's structure and ground state.", "The crystal lies 25 meV per atom above another structure of this formula, one built by analogy with a form of Ti₂C, in space group Fd-3m."]}, "run_times": {"this_property": ["r²SCAN single point with band energies, 3 runs (3 atoms, 864 k-points): from 8 s (bands at 396 k-points) to 10 s (bands at 320 k-points) on 4 vCPUs (AMD EPYC), summing to 27 s.", "BoltzTraP2, band interpolation and Boltzmann transport, 2 runs (3 atoms, 2 bands): 5 s (144 irreducible k-points) and 5 s (396 irreducible k-points) on 4 vCPUs (AMD EPYC).", "Together these used 2.5 vCPU-minutes."]}}